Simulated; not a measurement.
{"formula": "NaNdTiO4", "space_group": "P4/nmm", "property": "point defect", "of": {"defect": "Nd vacancy"}, "method": {"name": "r²SCAN supercell at one k-point, searched from several starting structures in PBEsol, corrected for its size, and set against HSE06's band edges", "program": "VASP 6.6.1, with our DFT code for the band edges and the permittivity, and pydefect 0.10.1 for the correction"}, "notes": ["Charges from +3 to −3 were calculated, in a supercell of 112 atoms whose images lie 10.5 Å apart. There, at one mean-value k-point, away from Γ, VASP relaxed 50 defect structures with PBEsol, and then, with r²SCAN, the best at each charge that the defect held. A relaxation stops, often at its first step in the second functional, once it is predicted to gain under 4 meV more in the first or 8 meV in the second, and that gain is counted. One that runs out of steps may have up to 50 meV left. The size correction (after Kumagai and Oba) uses a static permittivity of 11 to 29 by axis.", "Aligned by the mean electrostatic potential, HSE06's valence-band top lies 0.73 eV below r²SCAN's, and its conduction-band bottom 0.53 eV above r²SCAN's, whose gap is 3.03 eV with the supercell's settings. The 4f electrons of Nd are held in the core, so any band edge, level or trapping that they would bring is left out. Unless it is said below, a deep level stays put while those edges move, so its depth changes by that edge's shift.", "The remaining notes are on the crystal's structure and ground state.", "Nd is calculated as trivalent, with its 4f electrons held in the core, so their moment and levels are left out. Its PAW file is pslibrary's, regenerated with an added f projector that was set by agreement with VASP.", "The gap in r²SCAN is usually too narrow, but the 4f levels that are left out, above all Pr's and Tb's, can really lie inside a wide gap, and make the real one narrower still."], "caution": "Some of these results are doubtful; see the notes after them.", "values": {"host_band_gap_eV": 4.28, "stable_charges": null, "transition_levels": [{"charges": "+3/+2", "above_valence_band_eV": 0.13, "below_conduction_band_eV": 4.16}, {"charges": "+2/+1", "above_valence_band_eV": null, "below_conduction_band_eV": null}, {"charges": "+1/0", "above_valence_band_eV": null, "below_conduction_band_eV": null}, {"charges": "0/-1", "above_valence_band_eV": null, "below_conduction_band_eV": null}, {"charges": "-1/-3", "above_valence_band_eV": null, "below_conduction_band_eV": null}], "formation_energy_with_fermi_level_at_valence_band_top_eV": {"+3": 4.09, "+2": 4.22, "+1": null, "0": 5.29, "-1": null, "-2": 8.76, "-3": 9.19}, "formation_energy_with_fermi_level_in_mid_gap_eV": 2.77, "growth_for_these_energies": {"favours_the_defect": "most", "chemical_potentials_from_elements_at_0_K_eV": {"Nd": -7.6}, "in_equilibrium_with": ["O₂ gas at 1000 K and 1 bar", "solid Na₂TiO₃ from Alexandria", "solid NaNdTi₂O₆ from our own calculations"]}, "opposite_growth": {"chemical_potentials_from_elements_at_0_K_eV": {"Nd": -1.32}, "in_equilibrium_with": ["elemental Na", "solid Nd₂TiO₅ from the Materials Project", "solid NdTiO₃ from the Materials Project"], "adds_to_formation_energy_eV": 6.28}, "unpaired_electrons_outside_4f_shells": {"+3": 0, "+2": 1, "+1": 0, "0": 1, "-1": 0, "-3": 0}}, "structure": {"origin_choice": 2, "cell": {"a": 3.722, "c": 13.024}, "sites": [["Na", "2c", 0.25, 0.25, 0.0825], ["Nd", "2c", 0.25, 0.25, 0.3912], ["Ti", "2c", 0.25, 0.25, 0.773], ["O", "2c", 0.25, 0.25, 0.5704], ["O", "2c", 0.25, 0.25, 0.9071], ["O", "4f", 0.75, 0.25, 0.2645]], "relaxed_in": "r²SCAN", "starting_structure": "a calculated one from the Materials Project"}, "ground_state": {"method": "r²SCAN", "program": "our DFT code", "energy_above_hull_meV_per_atom": 0, "magnetic_order_without_4f_moments": "none"}, "notes_on_the_results": {"notes": ["The perfect crystal gains by a distortion that a defect or a carrier set off in another calculation, so it is probably unstable at 0 K, and these numbers are for the undistorted form.", "It isn't clear whether one of its orbitals shifts with a band edge from r²SCAN to HSE06, which leaves its level (+2/+1) unsettled.", "At a charge of −3, its 9 nearest O (at first 2.33 to 2.68 Å away) move about 0.25 Å outwards. At a charge of 0, with one unpaired electron and 80% of the atoms' spin on two O, one O atom nearby moves 1.6 Å, and then has 1 O at 1.37 Å. At a charge of +1, one O atom nearby moves 1.7 Å, and then has 1 O at 1.43 Å. At a charge of +2, with one unpaired electron and 81% of the atoms' spin on two O, one O atom nearby moves 1.6 Å, and then has 1 O at 1.37 Å, and 4 atoms have between them formed 2 O–O bonds of 1.37 to 1.50 Å. At a charge of +3, one O atom nearby moves 1.6 Å, and then has 1 O at 1.41 Å, and 4 atoms have between them formed 2 O–O bonds of 1.41 to 1.49 Å.", "The following capture's numbers are only for information, and aren't settled, since the energy of one of its two charges isn't. At a charge of 0 the defect can capture an electron from the conduction-band bottom, which frees 2.86 eV. The atoms then move, by 3.4 amu^½ Å in mass-weighted distance, and give 1.19 eV to phonons, so the emission peaks at 1.67 eV. Of that relaxation, 0.32 eV is the correction for the cell's size, mostly for the ions' polarisation beyond it. The motion and its forces are only those within the cell. By the forces that set off that motion, the phonons' mean energy is 81 meV, and so the Huang–Rhys factor is 15. That makes the band 0.73 eV wide at half its height in the cold, and 0.76 eV at 300 K. The two states' parabolas cross 0.59 eV up, which is the classical barrier to capture without light. Any error in HSE06's gap passes into these energies. This capture is at the level (0/−1), 1.42 eV above the valence-band top and 2.86 eV below the conduction-band bottom. That isn't among the levels above, since the state at a charge of −1 misses being stable by 0.12 eV where it comes nearest. In that state, one O atom nearby moves 1.7 Å, and then has 1 O at 1.51 Å.", "At a charge of −1 or above, the vacancy's holes can bond the anions around it in many ways. So further starting structures brought those anions together, or moved one towards the empty site. The most promising new structures, if any, were also relaxed in r²SCAN, and count where it finds them clearly lower. A still lower one isn't ruled out. That near the valence-band top, and at so high a charge, (+3/+2) may not lie in the gap at all, given the error of the correction for the cell's size. Not every starting structure settled in the search for a distortion that traps a hole at a charge of −3, so a lower state at a charge of −2 may have been missed.", "These further numbers aren't settled. At a charge of −2 the search for a trapped hole found one that is bound by 1.44 eV, but without the hole that structure relaxes in PBEsol to 0.15 eV below the counted one at −3. The distortion that traps the hole costs 1.30 eV, so that its light would peak at 1.55 eV.", "The closed shell at a charge of −1 came out unstable beside a stable open one, from whose structure it wasn't started. So a lower form or spin of it may have been missed, and its energy and levels aren't settled.", "These numbers aren't settled, and are only for information. The charges that came out stable are +3, +2, +1, 0 and −3. With the Fermi level at the valence-band top, the formation energy came out at 4.75 eV at a charge of +1 and 6.71 eV at −1. Counted from the valence-band top, the runs put the level (+2/+1) at 0.52 eV, the level (+1/0) at 0.55 eV and the level (0/−3) at 1.30 eV.", "O₂ is taken as no richer than at 1000 K and 1 bar, and all else is at 0 K. With the Fermi level less than 1.22 eV below the conduction-band bottom its energy is below zero, so it would form until it had pushed the Fermi level back.", "The level (+3/+2) lies inside r²SCAN's own valence band, and would leave the gap if it moved with that edge to HSE06's. By this method, the last hole at a charge of +3 is bound hardly more deeply, if at all, than one that traps itself in the perfect crystal, which gains 0.51 eV with its self-interaction avoided. So it may belong or pass to the host, and that charge may not be stable. Only the nearest neighbours are listed, so longer bonds may be left out. In such a compound of Ti, HSE06's gap may be too wide as well as too narrow, and the levels' depths err with it. The edges' error also passes into the formation energies of charged states, and of those with a shallow or localised carrier."], "on_the_method": {"known_error": "This sort of defect wasn't checked systematically, but donors' levels deeper than 0.1 eV were 0.4 eV from measured ones on average, and anion vacancies' 0.6 eV; formation energies were 0.5 eV off for Schottky and Frenkel pairs, nearly all in halides, and a like calculation of neutral oxygen vacancies was 0.8 eV off."}}, "run_times": {"this_property": ["Our DFT code, r²SCAN single point (14 atoms, 50 k-points): 7 s on 4 vCPUs (AMD EPYC).", "Our DFT code, HSE06 single point with band energies (14 atoms, 36 k-points, bands at 1 k-point): 48 s on 16 vCPUs (AMD EPYC).", "Our DFT code, r²SCAN single point with band energies (14 atoms, 128 k-points, bands at 4 k-points): 8 s on 4 vCPUs (AMD EPYC).", "Our DFT code, r²SCAN DFPT Γ-point phonons, permittivity and Born charges with their ground state (14 atoms, 50 k-points, 144-point k-mesh for the field's response in a reduced basis, 288-point k-mesh for the sum of the electric susceptibility): 3.0 min on 16 vCPUs (AMD EPYC).", "pydefect, finite-size charge corrections, 62 runs: 2 to 14 s each on 4 vCPUs, summing to 3.4 min.", "Its runs, timed or not, include those on the perfect crystal, and any on an element, but not those behind its hull of competing phases."]}}